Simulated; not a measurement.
{"material": "Pca2₁ HfO₂(100) on Fm-3m HfN(100)", "what": "A dielectric film's permittivity, and the inverse capacitance of its ideal interface, calculated in r²SCAN+rVV10", "check_against_measurements": "The interface capacitance from this method failed its check against measurements, so it is only an ideal, abrupt interface's and shouldn't be taken for a real device's. On six measured capacitors it did worse than guessing, being about 60 m²/F too low for two of amorphous Al₂O₃, for which sapphire stood in, and from 7 too low to 9 too high for the others. The permittivities were far better than guessing, but also missed the bars that were set beforehand: the static one through a few crystals with soft modes, and the electronic one narrowly.", "cell": {"method": "Both lattices are from r²SCAN+rVV10 in VASP, and the electrode is strained to fit the film. This is the pair's smallest fit, whose faces needn't be those that would grow. The learned potential PET-MAD, with D3's dispersion, relaxed 32 placings and chose the endings and how the two lie. r²SCAN+rVV10 in our DFT code then relaxed the stack to 0.01 eV/Å, within any symmetry that it nearly had, and with the electrode's last 3 Å held where that potential left it. The DFT runs have no spin. It wasn't searched for unstable modes, and nothing tests whether the two would react.", "film": {"bulk_lattice_lengths_A": [5.223, 5.015, 5.037], "atoms": 108, "thickness_between_outer_atoms_A": 22.9, "plane_at_the_interface_before_relaxing": "2 O"}, "electrode": {"bulk_lattice_lengths_A": [4.514, 4.514, 4.514], "atoms": 50, "thickness_between_outer_atoms_A": 9.4, "plane_at_the_interface_before_relaxing": "5 Hf and 5 N", "strain_in_the_plane": "−0.2% and −0.6%"}, "shortest_distance_across": "2.10 Å, from the electrode's Hf to the film's O"}, "definitions": "The permittivity is along the film's normal. For a film of thickness t, 1/C per area is t/(ε ε₀) plus this one interface's inverse capacitance, and a capacitor's other interface adds its own. t counts from where the film would begin if all its atoms had the density of its middle, and each Å by which that plane is moved into the film adds 11.29/ε m²/F. A negative value only means that the film acts thinner than t. The added oxide thickness is the same quantity in Å of SiO₂. The electrode's imperfect screening is included. A small part of that, the Fermi level's rise within its bands, was worked out from its levels outside the program. Here t counts from 1.26 Å above the electrode's highest atom. Our DFT code's own output counts t from the input's dielectric_boundary, midway between the two sides, and lacks that small part, so it prints another value.", "with_relaxed_ions": {"method": "r²SCAN+rVV10, on 4×4 k-points with 0.15 eV of Gaussian smearing. A charged sheet over the film draws in 3×10¹² holes per cm², and the values come from a straight line through the potential's change in the film. The ions relax in its field, at 0 K, with the film free along its normal and in shear but clamped in its plane. Constant forces cancel those that the first relaxation left. Electrons were tried first, with frozen ions, and gave no value.", "program": "Our DFT code (PAW, 500 eV)", "known_error": "The permittivity was a median of 4% from measurements at room temperature, on 39 crystals, but four of the five measured above 30 came out 18 to 110% too high. The inverse capacitance failed its check, and in trials on about 40 stacks a thicker film, a tighter relaxation or an electrode's finer k-mesh moved it by up to 0.8 m²/F, but for one that then fell into another structure.", "errors_from_the_lines_bend_and_any_leak_alone": {"permittivity": 0.2, "inverse_capacitance_m2_per_F": 0.07}, "static_permittivity": 18.6, "inverse_interface_capacitance_m2_per_F": -0.1, "added_oxide_thickness_A": 0.0}, "with_frozen_ions": {"method": "r²SCAN+rVV10, on 4×4 k-points with 0.15 eV of Gaussian smearing. A charged sheet over the film draws in 3×10¹² holes per cm², and the values come from a straight line through the potential's change in the film. The ions are frozen. Electrons were tried first, with frozen ions, and gave no value.", "program": "Our DFT code (PAW, 500 eV)", "known_error": "The permittivity was 5% too high on average, against 36 measured crystals. This inverse capacitance wasn't compared with measurements. A k-mesh twice as fine moved it by up to 0.3 m²/F on ten electrodes. VASP repeated it within 0.5 on five of the six stacks that had a value in both codes.", "errors_from_the_lines_bend_and_any_leak_alone": {"permittivity": 0.02, "inverse_capacitance_m2_per_F": 0.2}, "electronic_permittivity": 4.64, "inverse_interface_capacitance_m2_per_F": -1.3, "added_oxide_thickness_A": -0.5}, "bulk_crystal": {"method": "The dielectric response of the film's bulk crystal in r²SCAN+rVV10, along the film's normal, at 0 K and in a fixed cell", "program": "our DFT code", "known_error": "Against measurements, the electronic value was 5% too high on average (41 crystals). The static one was a median of 5% off (43), but up to 60% too high where a mode is soft, and over three times too high in rutile.", "pressure_at_this_lattice_GPa": 0.8, "static_permittivity": 18.5, "electronic_permittivity": 4.67}, "structure": {"about": "As relaxed above. The first 108 atoms are the film's.", "cell_in_the_plane_A": [[5.015, 5.037], [-5.015, 5.037]], "symbols": "O O Hf Hf O O O O Hf Hf O O O O Hf Hf O O O O Hf Hf O O O O Hf Hf O O O O Hf Hf O O O O Hf Hf O O O O Hf Hf O O O O Hf Hf O O O O Hf Hf O O O O Hf Hf O O O O Hf Hf O O O O Hf Hf O O O O Hf Hf O O O O Hf Hf O O O O Hf Hf O O O O Hf Hf O O O O Hf Hf O O Hf N Hf N Hf N Hf N Hf N Hf N Hf N Hf N Hf N Hf N Hf N Hf N Hf N Hf N Hf N Hf N Hf N Hf N Hf N Hf N Hf N Hf N Hf N Hf N Hf N", "positions_A": "0.00 8.84 40.02; -2.56 6.14 39.83; 1.18 2.52 39.09; -1.24 4.97 38.91; 2.70 3.42 38.21; 0.07 1.26 37.98; 0.09 3.76 37.43; -2.28 5.85 37.10; -1.22 7.53 36.50; -3.85 4.99 36.19; 2.17 3.26 35.60; -0.19 6.27 35.21; -0.21 8.78 34.87; -2.86 5.75 34.42; 1.14 2.49 33.87; -1.20 5.00 33.54; 2.82 3.21 32.99; 0.15 1.23 32.52; 0.16 3.74 32.28; -2.19 5.72 31.78; -1.20 7.53 31.25; -3.88 5.00 30.91; 2.12 3.19 30.38; -0.23 6.26 29.87; -0.23 8.78 29.67; -2.89 5.70 29.15; 1.14 2.49 28.63; -1.20 5.00 28.29; 2.83 3.18 27.76; 0.17 1.22 27.25; 0.17 3.74 27.05; -2.18 5.70 26.53; -1.19 7.53 26.01; -3.87 5.00 25.66; 2.13 3.19 25.13; -0.23 6.26 24.62; -0.23 8.77 24.45; -2.87 5.69 23.88; 1.14 2.48 23.40; -1.18 5.01 23.01; 2.81 3.17 22.46; 0.13 1.19 22.10; 0.23 3.71 21.80; -2.18 5.75 21.16; -1.14 7.52 20.73; -3.94 4.96 20.58; 2.35 3.31 19.60; -0.11 6.26 19.37; -0.17 8.82 19.25; -2.82 6.44 17.45; 0.28 2.24 17.69; -0.98 5.31 17.57; 1.03 4.19 17.22; 4.34 5.52 17.16; 0.00 3.80 40.02; 2.45 6.14 39.83; 1.18 7.56 39.09; 3.77 4.97 38.91; -2.32 3.42 38.21; 0.07 6.29 37.98; 0.09 8.80 37.43; 2.73 5.85 37.10; -1.22 2.50 36.50; 1.16 4.99 36.19; -2.85 3.26 35.60; -0.19 1.24 35.21; -0.21 3.75 34.87; 2.15 5.75 34.42; 1.14 7.53 33.87; 3.81 5.00 33.54; -2.20 3.21 32.99; 0.15 6.26 32.52; 0.16 8.78 32.28; 2.82 5.72 31.78; -1.20 2.49 31.25; 1.14 5.00 30.91; -2.89 3.19 30.38; -0.23 1.23 29.87; -0.23 3.74 29.67; 2.12 5.70 29.15; 1.14 7.53 28.63; 3.82 5.00 28.29; -2.18 3.18 27.77; 0.17 6.26 27.24; 0.17 8.78 27.06; 2.83 5.70 26.53; -1.20 2.48 26.01; 1.12 5.01 25.68; -2.89 3.17 25.14; -0.22 1.22 24.65; -0.23 3.75 24.42; 2.11 5.70 23.93; 1.15 7.51 23.39; 3.77 4.99 23.07; -2.17 3.21 22.51; 0.18 6.25 21.99; 0.16 8.76 21.89; 2.84 5.69 21.29; -1.12 2.47 20.76; 1.18 4.92 20.32; -2.84 3.30 19.97; 0.18 1.36 19.54; -0.36 3.75 19.22; 2.33 5.83 18.72; 1.45 7.55 18.27; 3.22 4.00 17.77; -1.96 3.42 17.29; -0.26 7.40 17.17; -2.93 6.44 6.21; -3.94 4.43 6.00; -3.93 4.43 8.37; -2.93 6.44 8.35; -2.93 6.45 10.61; -3.93 4.43 10.63; -3.93 4.42 12.88; -2.94 6.43 12.85; -2.91 6.42 15.14; -3.92 4.41 15.11; 4.09 5.44 6.21; 3.08 3.42 6.00; 3.09 3.42 8.37; 4.09 5.43 8.35; 4.09 5.44 10.60; 3.09 3.42 10.66; 3.09 3.42 12.95; 4.11 5.44 12.81; 4.11 5.45 15.07; 3.08 3.47 15.37; -1.93 3.42 6.21; 2.08 6.44 6.00; 2.09 6.44 8.37; -1.93 3.42 8.35; -1.92 3.42 10.60; 2.08 6.44 10.64; 2.08 6.43 12.91; -1.93 3.42 12.84; -1.97 3.37 15.10; 2.06 6.44 15.21; 0.08 7.45 6.21; -0.93 5.44 6.00; -0.92 5.44 8.37; 0.08 7.45 8.35; 0.07 7.45 10.60; -0.92 5.43 10.67; -0.92 5.44 12.98; 0.09 7.46 12.81; 0.07 7.48 15.07; -0.93 5.38 15.39; 1.08 4.43 6.21; 0.08 2.41 6.00; 0.08 2.41 8.37; 1.08 4.43 8.35; 1.08 4.43 10.61; 0.08 2.41 10.66; 0.09 2.42 12.95; 1.08 4.42 12.84; 1.12 4.44 15.12; 0.11 2.39 15.31"}, "run_times": ["structure search with the learned potential PET-MAD and D3 (158 atoms): 387 s on 16 vCPUs (AMD EPYC).", "r²SCAN+rVV10 relaxation of the stack in our DFT code (158 atoms): 1,174 s on 32 vCPUs (AMD EPYC).", "r²SCAN+rVV10 gating of the stack with frozen ions in our DFT code, 2 runs (158 atoms): 811 to 902 s each on 32 vCPUs (AMD EPYC).", "r²SCAN+rVV10 gating of the stack with relaxed ions in our DFT code (158 atoms): 4,963 s on 60 vCPUs (Intel Xeon).", "r²SCAN+rVV10 dielectric response of the bulk crystal in our DFT code (12 atoms): 57 s on 16 vCPUs (AMD EPYC)."]}